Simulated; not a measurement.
{"formula": "Y0.5Dy1.5O3", "space_group": "Ia-3", "property": "random alloy", "of": {"alloy": "(Y1-xDyx)2O3", "x": 0.75}, "method": {"name": "r²SCAN on a special quasirandom cell of 120 atoms, at 0 K and without the entropy of mixing; the gap is HSE06's without spin–orbit coupling, self-consistent on one k-point, plus what a dense mesh adds in the end members, and with degenerate band edges averaged", "program": "Our DFT code, and icet 4.0 for the arrangement", "known_error": "In our tests on crystals other than halides to which it gave 4 to 6 eV, HSE06 missed 14 measured band gaps by 0.4 eV on average, nearly always too narrow, and 28 edges of absorption by as much, either way; in 15 alloys, mostly of tetrahedral semiconductors, its bowing was 0.2 eV off on average."}, "notes": ["Those differ slightly, which adds to the error of any difference between the runs, and can by itself fail a check.", "Real 4f levels can lie within the gap, and absorb light below it.", "The distances are means over each shared site's 6 nearest atoms.", "Y is spread evenly over 2 kinds of site, though real atoms may prefer one.", "The formation energy is relative to hcp Y (ferromagnetic in r²SCAN, unlike the real metal; the moments lower it by about 40 meV per atom), hcp Dy and O₂ molecules.", "Dy is calculated as trivalent, with its 4f electrons held in the core, so their moment and levels are left out. Its PAW file is pslibrary's, regenerated with an added f projector that was set by agreement with VASP.", "Holding 4f in the core leaves false steps in formation energy from one lanthanide to the next. In our tests against measurement, and relative to La₂O₃, the sesquioxides in plain r²SCAN are bound too weakly by 0.4 eV for each Pr, 0.25 for Nd and 0.1 for Sm, and too strongly by up to 0.1 for Tb to Er and 0.2 for Tm. Gd's and Lu's, with 4f in the valence, are 0.15 and 0.2 too weak on that scale. The steps are smaller in alloys. A frozen 4f shell overstates the lanthanides' contraction. In our r²SCAN tests against measured cells, insulators' volumes were typically 2% too large with Pr or Nd and 1 to 2% too small with Dy to Tm, against 0.5% too large with Y, La or Lu.", "Coordinates of k are in the reciprocal axes of the conventional cell."], "structure": {"cell": {"a": 10.601}, "sites": [[{"Y": 0.25, "Dy": 0.75}, "8a", 0, 0, 0], [{"Y": 0.25, "Dy": 0.75}, "24d", 0.2825, 0, 0.25], ["O", "48e", 0.0986, 0.141, 0.6296]], "relaxed_in": "r²SCAN", "starting_structure": "one between the relaxed Y2O3 and Dy2O3, both begun in the structure of Y2O3, which is a measured one from the Crystallography Open Database"}, "values": {"band_gap_eV": 5.53, "band_gap_with_spin_orbit_eV": null, "gap_type": "indirect", "valence_top_at": "near k = (0.53, 0, 0)", "conduction_bottom_at": "Γ", "least_direct_gap_eV": 5.59, "bowing_at_this_x_eV": 0.01, "end_members_gaps_in_this_structure_eV": {"Y2O3": 5.65, "Dy2O3": 5.49}, "mixing_energy_meV_per_atom": 0.1, "interaction_parameter_eV_per_shared_site": 0.001, "formation_energy_eV_per_atom": -3.901, "density_g_per_cm3": 7.5, "volume_Å3_per_atom": 14.89, "volume_above_vegards_law_percent": 0.0, "mean_nearest_neighbour_distances_Å": {"Y–O": 2.28, "Dy–O": 2.28}}, "ground_state": {"method": "r²SCAN", "program": "our DFT code", "energy_above_hull_meV_per_atom": 2}, "notes_on_the_results": {"notes": ["The gap with spin–orbit coupling isn't given, since our DFT code can't add it with the PAW data that hold the 4f electrons of Dy in the core.", "Holding 4f in the core leaves false steps in volume: in our tests it was about 2% too large with Pr or Nd and 1 to 2% too small with Dy to Tm, against about 0.5% too large with La, Y or Lu. So the end members' difference in size, and the mixing energy that comes from it, can be far off where that difference is small.", "The structure is the supercell's average, in Y2O3's symmetry, and the atoms lie up to 0.01 Å from its sites. A learned potential took the relaxation's first steps, and DFT finished it.", "Another structure of this formula, one built by analogy in space group R-3, lies 26 meV per atom above the crystal."]}, "run_times": {"this_property": ["The learned potential PET-MAD, first guess at the structure, which DFT may not use (40 atoms): 13 s on 4 vCPUs (AMD EPYC).", "Our DFT code, r²SCAN single point, 4 runs (40 atoms): from 15 s (3×3×3 k-mesh, spin-polarised) to 25 s (24 k-points) on 4 vCPUs, summing to 84 s.", "Our DFT code, r²SCAN single point, 2 runs (40 atoms): 7 s (3×3×3 k-mesh, spin-polarised) and 11 s (4×4×4 k-mesh) on 16 vCPUs (AMD EPYC).", "Our DFT code, r²SCAN relaxation (40 atoms, 3×3×3 k-mesh, 5 steps): 20 s on 4 vCPUs (AMD EPYC 9R45).", "Our DFT code, r²SCAN relaxation, 2 runs: 6 s (40 atoms, 3×3×3 k-mesh, 6 steps) and 93 s (120 atoms, 2×2×2 k-mesh, 4 steps) on 16 vCPUs (AMD EPYC).", "Our DFT code, r²SCAN single point with band energies, 2 runs (40 atoms, 3×3×3 k-mesh): 10 s (bands at 12 k-points) and 25 s (bands at 26 k-points) on 4 vCPUs (AMD EPYC).", "Our DFT code, r²SCAN single point with band energies, 3 runs: from 11 s (40 atoms, 3×3×3 k-mesh, bands at 12 k-points) to 73 s (120 atoms, 1 k-point, bands at 14 k-points) on 16 vCPUs (AMD EPYC), summing to 97 s.", "The learned potential PET-OMat, first guess at the structure, which DFT may not use (40 atoms): 11 s on 4 vCPUs (AMD EPYC).", "The learned potential PET-OMat, relaxations of the shaken end members, with the choice of their supercell (120 atoms): 49 s on 4 vCPUs (AMD EPYC).", "Our DFT code, HSE06 single point with band energies, 2 runs (40 atoms, bands at 3 k-points): 36 s (2×2×2 k-mesh) and 1.8 min (3 k-points) on 16 vCPUs (AMD EPYC).", "Our DFT code, HSE06 single point with band energies, 2 runs (40 atoms, bands at 3 k-points): 2.7 min (2×2×2 k-mesh) and 3.8 min (3 k-points) on 16 vCPUs (AMD EPYC).", "icet and the learned potential PET-OMat, search for a special quasirandom structure, and its relaxation to start DFT from (120 atoms): 28 s on 4 vCPUs (Intel Xeon).", "Our DFT code, HSE06 single point with unfolded bands (120 atoms, 1 k-point, bands at 3 k-points): 44 min on 16 vCPUs (AMD EPYC).", "Together these used 15 vCPU-hours.", "Its runs, timed or not, include those on its pure end members."]}}